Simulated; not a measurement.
{"formula": "MgBeSe2", "space_group": "Cm", "property": "Seebeck coefficient against doping and temperature", "of": {"carriers": "electrons"}, "method": {"name": "Boltzmann equation at a constant relaxation time, on HSE06's bands with spin–orbit coupling, as our own script fitted them to its levels and r²SCAN's", "program": "The DFT code and BoltzTraP2 26.3.1", "known_error": "In our only tests with gaps over 1 eV in r²SCAN, on three oxides and TiCoSb, whose gaps reach 2.2 eV, it fell short of all 14 measured coefficients, typically by a third."}, "notes": ["BoltzTraP2 interpolated the bands from 440 k-points that symmetry leaves distinct, and misses further points near the edges by about 1 meV.", "Each mass is that of one parabolic band with as many electrons and the same conductivity or Seebeck coefficient.", "The values without an axis are for grains of all orientations side by side. In so low a symmetry the axes are the conductivity's principal ones, which are found anew at each doping and temperature.", "While one sign of carrier conducts, the coefficient depends on how the relaxation time changes with energy, and not on its length. The second set of values has scattering in proportion to the density of states, which in doped crystals missed measurements by more, nearly always falling short, and sometimes had the wrong sign.", "The highest power factor is sought among the dopings of 10¹⁷ to 10²¹ per cm³ that give the coefficient the carriers' own sign, and leave the Fermi level within 0.5 eV of the gap.", "Doping only moves the Fermi level in the static crystal's bands, which is crude at 10²¹ per cm³. Phonon drag and polarons are left out, and whether the crystal can be so doped or so heated isn't calculated.", "The remaining notes are on the crystal's structure and ground state.", "The gap in r²SCAN is typically 20 to 30% too narrow, by our tests."], "values": {"net_doping_per_cm3": [1e+18, 1e+19, 1e+20, 1e+21], "seebeck_coefficient_microvolt_per_K": {"300 K": [-491, -296, -122, -31], "600 K": [-583, -385, -197, -60], "900 K": [-637, -439, -246, -86]}, "seebeck_coefficient_with_scattering_by_density_of_states_microvolt_per_K": {"300 K": [-439, -247, -87, -18], "600 K": [-530, -334, -150, -36], "900 K": [-583, -385, -195, -54]}, "seebeck_coefficient_by_axis_microvolt_per_K": {"best conducting": {"300 K": [-489, -294, -121, -35], "600 K": [-583, -386, -198, -66], "900 K": [-640, -442, -250, -93]}, "second": {"300 K": [-495, -299, -125, -36], "600 K": [-589, -392, -204, -67], "900 K": [-646, -448, -255, -94]}, "third": {"300 K": [-490, -294, -119, -16], "600 K": [-575, -378, -188, -35], "900 K": [-620, -422, -228, -55]}}, "conductivity_over_relaxation_time_1e18_per_ohm_m_s": {"300 K": [0.064, 0.64, 6.3, 55], "600 K": [0.062, 0.62, 6.1, 54], "900 K": [0.06, 0.6, 5.9, 52]}, "conductivity_over_relaxation_time_by_axis_1e18_per_ohm_m_s": {"best conducting": {"300 K": [0.075, 0.75, 7.3, 66], "600 K": [0.072, 0.72, 7.1, 66], "900 K": [0.07, 0.7, 6.9, 65]}, "second": {"300 K": [0.062, 0.62, 6.3, 63], "600 K": [0.063, 0.63, 6.3, 62], "900 K": [0.062, 0.62, 6.2, 61]}, "third": {"300 K": [0.056, 0.55, 5.4, 37], "600 K": [0.052, 0.52, 5.1, 34], "900 K": [0.048, 0.48, 4.6, 32]}}, "fermi_level_above_the_conduction_band_bottom_eV": {"300 K": [-0.08, -0.02, 0.07, 0.33], "600 K": [-0.22, -0.1, 0.04, 0.33], "900 K": [-0.38, -0.2, 0.0, 0.32]}, "conductivity_mass_in_electron_masses": {"300 K": [0.44, 0.44, 0.45, 0.51], "600 K": [0.45, 0.45, 0.46, 0.52], "900 K": [0.47, 0.47, 0.48, 0.54]}, "seebeck_mass_in_electron_masses": {"300 K": [0.98, 0.98, 0.99, 1.0], "600 K": [1.0, 1.0, 1.0, 1.0], "900 K": [1.0, 1.0, 1.0, 1.0]}, "highest_power_factor_over_relaxation_time_1e10_W_per_m_K2_s": {"300 K": 9.4, "600 K": 27, "900 K": 46}, "doping_at_that_power_factor_per_cm3": {"300 K": 9e+19, "600 K": 3e+20, "900 K": 4e+20}, "seebeck_coefficient_at_that_power_factor_microvolt_per_K": {"300 K": -131, "600 K": -128, "900 K": -143}, "gap_of_these_bands_eV": 3.62}, "structure": {"cell": {"a": 12.912, "b": 3.875, "c": 6.926, "beta": 99.02}, "sites": [["Mg", "2a", 0, 0, 0], ["Mg", "2a", 0.241, 0, 0.7266], ["Be", "2a", 0.4894, 0, 0.4793], ["Be", "2a", 0.748, 0, 0.2476], ["Se", "2a", 0.2002, 0, 0.0782], ["Se", "2a", 0.4404, 0, 0.7742], ["Se", "2a", 0.6658, 0, 0.5121], ["Se", "2a", 0.9247, 0, 0.323]], "relaxed_in": "r²SCAN", "starting_structure": "a calculated one from the Alexandria database"}, "ground_state": {"method": "r²SCAN", "program": "dft", "energy_above_hull_meV_per_atom": 60, "magnetic_order": "none"}, "notes_on_the_results": {"notes": ["The bands are r²SCAN's, corrected by a fit to HSE06's own levels at 46 k-points. Near the edges the fit misses a point that is left out of it by about 2 meV, on average.", "The bands have a gap of 3.62 eV, against a gap of 3.25 eV in r²SCAN with spin–orbit coupling.", "Within 0.3 eV of their bottom, the conduction bands have minima at the zone-boundary point k = (1, 0, 0) (one valley), at the zone-boundary point k = (0.5, 0.5, −0.5) (2 valleys, 0.01 eV higher) and at Γ (one valley, 0.17 eV higher). Here k is in the reciprocal axes of the conventional cell. Valleys with a barrier of under 15 meV between them count as one."]}, "run_times": {"this_property": ["r²SCAN+SOC single point with band energies, 7 runs (8 atoms, 60 k-points): from 9 s (bands at 12 k-points) to 23 s (bands at 106 k-points) on 16 vCPUs (AMD EPYC), summing to 2.1 min.", "Gaussian-process model of a hybrid's correction to the bands, 3 runs: 2 to 3 s each on 4 vCPUs (AMD EPYC), summing to 7 s.", "HSE06+SOC single point with band energies, 2 runs (8 atoms, 30 k-points, light settings): 1.7 min (bands at 15 k-points) and 1.8 min (bands at 19 k-points) on 16 vCPUs (AMD EPYC).", "BoltzTraP2, band interpolation and Boltzmann transport (8 atoms, 14 bands, 440 irreducible k-points): 10 s on 4 vCPUs (AMD EPYC).", "BoltzTraP2, band interpolation and search for valleys (8 atoms, 14 bands, 440 irreducible k-points): 6 s on 4 vCPUs (AMD EPYC).", "Together these used 92 vCPU-minutes."]}}